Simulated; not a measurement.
{"formula": "CaGa3Al", "space_group": "I4mm", "property": "core-level binding energy in X-ray photoemission", "of": {"line": "Al 2p3/2"}, "method": {"name": "HSE06 without the valence electrons' spin–orbit coupling, with a core electron lifted to the Fermi level on one atom in a supercell of 40 atoms, and the valence electrons relaxed (ΔSCF)", "program": "dft", "known_error": "In our tests without moments, this calculation in HSE06 missed 25 measured lines of B to Ti by 0.45 eV on average, mostly on the low side."}, "notes": ["The energies are the calculation's own, with no measured line to set their scale. In the supercell, the DFT code's search for a lower state of the electrons was off. Satellites, vibrations and surfaces are left out."], "values": {"binding_energy_from_the_fermi_level_eV": 72.72, "counted_from": "the Fermi level"}, "structure": {"cell": {"a": 4.35, "c": 10.681}, "sites": [["Ca", "2a", 0, 0, 0], ["Ga", "2a", 0, 0, 0.3924], ["Ga", "4b", 0, 0.5, 0.2572], ["Al", "2a", 0, 0, 0.6245]], "relaxed_in": "r²SCAN", "starting_structure": "a calculated one from the Alexandria database"}, "ground_state": {"method": "r²SCAN", "program": "dft", "energy_above_hull_meV_per_atom": 41, "magnetic_order": "none"}, "notes_on_the_results": {"notes": ["The same calculation in plain r²SCAN gives 74.20 eV. Part of that difference is the core's own, and alike in all of the element's crystals.", "The energies include −0.11 eV, by which a finer search of the k-points moves their zero in the ground state's own functional."]}, "run_times": {"this_property": ["HSE06 single point (5 atoms, 256 k-points): 37 s on 16 vCPUs (Intel Xeon).", "HSE06 ΔSCF core-level binding energy from a ground state and a spin-polarised core-hole run (40 atoms, 32 k-points): 19 min on 32 vCPUs (Intel Xeon).", "r²SCAN single point (5 atoms, 256 k-points): 8 s on 4 vCPUs (Intel Xeon).", "r²SCAN ΔSCF core-level binding energy from a ground state and a spin-polarised core-hole run (40 atoms, 32 k-points): 51 s on 16 vCPUs (AMD EPYC).", "Together these used 11 vCPU-hours."]}}